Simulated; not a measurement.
{"formula": "Cu2ICl", "space_group": "I-42d", "property": "refractive index and optical absorption", "method": {"name": "r²SCAN by independent particles, moved to HSE06's gap, without excitons, local fields, phonons or spin–orbit coupling", "program": "dft", "known_error": "In our tests on 54 crystals with direct gaps over 1.2 eV, it missed the refractive index measured below the gap by 3% on average, while Abbe numbers were about a quarter too high, and absorption near the edge was often only half the measured."}, "notes": ["The onsets share the error of HSE06's gap. In our tests on 80 compounds of Cu or Ag, HSE06 missed the measured gap by 0.35 eV on average, and was usually too narrow.", "The remaining notes are on the crystal's structure and ground state.", "r²SCAN binds monovalent Cu in halides too weakly against divalent Cu and the metal, by 0.3 to 0.5 eV for each Cu atom in our tests against measurement. So it makes the real CuCl, CuBr and CuI unstable, and halides with less Cu too stable.", "r²SCAN puts Cu's and Ag's filled d levels too high, so such a compound's gap is typically 1 to 2 eV too narrow, and can close."], "caution": "Some of these results are doubtful; see the notes after them.", "structure": {"cell": {"a": 5.645, "c": 11.58}, "sites": [["Cu", "8d", 0.2868, 0.25, 0.125], ["I", "4a", 0, 0, 0], ["Cl", "4b", 0, 0, 0.5]], "relaxed_in": "r²SCAN", "starting_structure": "a calculated one from the Alexandria database"}, "values": {"refractive_index_at_long_wavelengths": 2.17, "electronic_permittivity": 4.7, "refractive_index_at_589_nm": 2.27, "refractive_index_at_589_nm_by_polarisation": {"across c": 2.27, "along c": 2.28}, "birefringence_at_long_wavelengths": 0.011, "birefringence_at_589_nm": 0.015, "abbe_number": null, "onset_of_direct_absorption_at_1_per_μm_eV": 2.56, "onset_above_band_gap_eV": 0.02, "onset_of_direct_absorption_at_10_per_μm_eV": 4.23, "direct_absorption_at_589_nm_per_μm": 0, "efficiency_of_an_ideal_solar_cell_0.5_μm_thick_by_direct_absorption_percent": 11.0}, "ground_state": {"method": "r²SCAN", "program": "dft", "energy_above_hull_meV_per_atom": 55, "magnetic_order": "none"}, "notes_on_the_results": {"notes": ["Every transition is moved up by 1.19 eV, which makes the least direct gap 2.54 eV, as in HSE06. That is also its band gap.", "The transition across r²SCAN's least direct gap, at Γ, is allowed: its Kane energy 2|p|²/m is 2.65 eV, as a mean over polarisations (2.6 across c and 2.7 along c). That is summed over the 3 transitions within about 0.03 eV of the lowest.", "Up to 10 eV, the mean ε₂, smoothed by 0.1 eV, has peaks of 5.7 at 6.3 eV and 7.3 at 9.5 eV.", "The mean index rises by 0.1651 from 656 to 486 nm, for an Abbe number of 7.7, which doesn't count, since the crystal absorbs at or near those wavelengths.", "Sunlight (AM1.5G) offers 5.7 mA/cm² above the band gap of 2.54 eV, of which a film 500 nm thick on a mirror, with no reflection at its front, absorbs 5.4. With only the radiative loss of a perfect absorber with that gap, a film's efficiency would be 11.0%.", "Spin–orbit coupling, which is left out, narrows the least direct gap by 0.10 eV, and may move the onsets by as much."]}, "run_times": {"this_property": ["HSE06 single point with band energies (8 atoms, 75 k-points, bands at 2 k-points): 48 s on 16 vCPUs (Intel Xeon).", "r²SCAN single point with independent-particle optics (8 atoms, 5×5×5 k-mesh, 97 bands, k·p interpolation between the k-points): 67 s on 4 vCPUs (Intel Xeon).", "r²SCAN single point with independent-particle optics (8 atoms, 5×5×5 k-mesh, 1 k-point for the optics, 13 empty bands): 49 s on 4 vCPUs (Intel Xeon).", "Together these used 21 vCPU-minutes."]}}